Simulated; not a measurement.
{"formula": "ZrSbS4", "space_group": "C2/m", "property": "Mössbauer parameters", "of": {"nucleus": "121Sb"}, "method": {"name": "r²SCAN+rVV10", "program": "dft", "known_error": "In our tests its isomer shifts missed 16 measured ones by 0.5 mm/s on average, and its quadrupole couplings missed 83 measured ones of various elements, three of them Sb's, by 10% in the median."}, "notes": ["The parameters are for atoms at rest. Velocities are for the γ ray of 37.13 keV. The coupling is eQVzz, for the ground level's tabulated quadrupole moment Q of −543 mb (Stone, IAEA, INDC(NDS)-0833, 2021).", "The isomer shift is against InSb, from the density at the nucleus by a straight line that is fitted to the measured shifts of 16 sites. In our tests that line put InSb itself at +0.47 mm/s, and not at zero. How well it ranks similar crystals hasn't been tested.", "Spin–orbit coupling is left out, which can move the gradients at and beside Sb. In our tests it moved some heavy elements' by next to nothing, and Bi's in Bi₂Se₃ by over half."], "values": {"sites": {"Sb": {"isomer_shift_mm_per_s": -2.71, "quadrupole_coupling_mm_per_s": -1.39, "Vzz_1e21_V_per_m2": 3.17, "asymmetry": 0.39, "Vzz_axis": "at 51° to its shortest bond (to S)"}}}, "structure": {"cell": {"a": 13.412, "b": 3.677, "c": 6.515, "beta": 118.96}, "sites": [["Zr", "2a", 0, 0, 0], ["Sb", "2d", 0, 0.5, 0.5], ["S", "4i", 0.1255, 0, 0.4509], ["S", "4i", 0.3782, 0, 0.0461]], "relaxed_in": "r²SCAN+rVV10", "starting_structure": "a calculated one from the Alexandria database"}, "ground_state": {"method": "r²SCAN+rVV10", "program": "dft", "energy_above_hull_meV_per_atom": 90, "magnetic_order": "none"}, "notes_on_the_results": {"notes": ["By Löwdin's projections, Sb's valence shell holds 1.66 s and 2.36 p electrons, of which the p orbital along the axis of Vzz holds 0.77 electrons, and the two across it 0.79 each on average. These counts move charge from anions to cations, so they compare only between sites with like neighbours, and to about 0.03 electron. In our tests an imbalance of under 0.2 electron followed the gradient poorly. In a few test crystals an s electron was worth about −19 mm/s of shift, and a p electron +1."]}, "run_times": {"this_property": ["r²SCAN+rVV10 single point with electric field gradients, 2 runs (6 atoms): 11 s (1,296 k-points) and 20 s (3,024 k-points) on 16 vCPUs (AMD EPYC).", "r²SCAN+rVV10 single point (6 atoms, 648 k-points): 11 s on 16 vCPUs (AMD EPYC).", "Together these used 11 vCPU-minutes."]}}